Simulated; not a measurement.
{"material": "amorphous As₃₁Ge₇Se₆₂", "nominal_atomic_percent": {"As": 31.0, "Ge": 7.0, "Se": 62.0}, "how_its_cells_were_made": "A learned potential (a NEP) cooled 6 melts of about 100 atoms (starting temperature 1200 K) at 0.7 K/ps, under 0.3 GPa, and another, PET-MAD, annealed them. VASP, in r²SCAN+rVV10 without spin, then relaxed each glass's atoms and volume at 0 K. The melts were cooled under a load, which was chosen to bring six trial glasses near their measured densities. So fast a quench leaves more disorder than a real glass has, and the composition may really crystallise or unmix.", "cell": "Number 4 of 6. One cell's values scatter about the glass's.", "atoms_in_the_cell": {"As": 32, "Ge": 7, "Se": 64}, "structure": {"method": "A learned potential's quench, last relaxed in r²SCAN+rVV10 by our DFT code.", "cubic_cell_side_angstrom": 14.407, "positions_angstrom": {"As": [[3.0, 0.68, 9.72], [0.53, 1.23, 5.56], [3.13, 5.91, 9.36], [8.66, 9.72, 13.75], [11.2, 7.42, 9.33], [4.59, 5.81, 4.34], [7.14, 8.54, 5.55], [8.13, 3.93, 13.99], [11.65, 0.22, 4.44], [5.0, 11.45, 1.49], [6.35, 8.15, 2.15], [2.57, 3.85, 6.17], [2.3, 12.62, 7.12], [10.16, 3.51, 8.69], [9.0, 11.97, 5.37], [1.62, 12.44, 3.11], [13.09, 10.01, 2.32], [4.39, 8.46, 10.78], [9.74, 1.59, 3.48], [0.43, 11.26, 13.74], [1.86, 7.75, 13.55], [0.95, 9.1, 6.33], [6.56, 10.11, 7.49], [8.91, 6.41, 11.75], [14.05, 4.66, 12.86], [11.48, 3.18, 1.09], [13.37, 7.06, 3.96], [4.75, 1.22, 6.84], [8.65, 5.49, 6.31], [0.34, 4.3, 2.74], [3.88, 0.66, 1.88], [2.27, 1.97, 13.23]], "Ge": [[7.11, 12.74, 12.97], [5.72, 3.47, 2.14], [6.63, 0.2, 3.87], [8.89, 10.82, 10.45], [9.46, 0.4, 10.82], [13.33, 1.63, 11.16], [0.57, 12.91, 10.48]], "Se": [[4.93, 12.92, 13.92], [7.0, 1.32, 5.92], [4.42, 13.7, 3.84], [1.15, 8.2, 4.09], [10.51, 7.05, 6.07], [2.78, 10.69, 5.78], [10.76, 10.75, 2.41], [8.37, 13.06, 3.29], [5.56, 9.45, 0.27], [9.91, 3.46, 6.27], [1.82, 4.24, 13.91], [13.16, 8.83, 9.63], [6.37, 9.97, 3.78], [13.58, 6.15, 1.7], [9.83, 8.89, 1.34], [12.07, 6.07, 7.5], [5.31, 0.35, 9.04], [3.13, 2.67, 11.1], [5.77, 4.33, 14.35], [1.56, 0.05, 1.77], [6.69, 11.19, 11.22], [6.75, 4.87, 3.75], [8.69, 9.51, 8.45], [11.21, 5.87, 11.18], [5.48, 6.73, 9.51], [10.31, 9.59, 11.95], [1.93, 9.86, 12.4], [8.91, 12.06, 14.31], [6.95, 12.32, 6.64], [7.84, 4.21, 11.61], [1.14, 2.46, 7.53], [10.45, 0.99, 1.23], [5.18, 7.29, 6.14], [11.11, 1.53, 12.12], [13.51, 2.35, 2.12], [2.69, 10.79, 1.64], [14.38, 1.11, 13.19], [12.36, 10.47, 8.17], [10.42, 13.67, 6.33], [0.18, 13.33, 6.2], [2.39, 8.19, 9.45], [13.39, 11.94, 11.9], [14.08, 3.81, 10.58], [2.21, 6.0, 7.14], [13.37, 9.46, 14.38], [6.9, 1.43, 1.83], [0.09, 6.89, 12.09], [7.52, 0.55, 12.24], [13.14, 9.99, 5.96], [4.66, 3.57, 7.36], [12.63, 1.81, 5.94], [3.53, 2.88, 2.83], [9.23, 6.1, 14.16], [10.34, 3.93, 3.06], [13.74, 0.18, 9.3], [3.84, 6.84, 12.5], [13.71, 12.3, 2.35], [1.41, 11.29, 8.92], [13.8, 4.9, 4.93], [2.64, 13.52, 11.53], [8.83, 1.52, 8.84], [4.15, 7.21, 2.45], [8.45, 5.24, 8.72], [10.14, 12.75, 9.82]]}}, "density": {"method": "The volume that VASP's r²SCAN+rVV10 gave after the learned potential's quench.", "known_error": "It was about 4% under the measured density in 32 chalcogenide glasses and films.", "g_per_cm3": 4.42}, "thermal_conductivity": {"method": "Calculated by the harmonic theory of Allen and Feldman, in r²SCAN+rVV10 without spin, by our plane-wave PAW DFT code. That relaxed the cell's atoms again at its volume, to 0.003 eV/Å, and found its force constants by perturbation theory, at 300 eV and Γ. They were interpolated to 4×4×4 wavevectors, with the long-ranged forces of the Born charges. A mode's diffusivity sums its couplings to the others by the heat flux, and we gave that sum's delta function a Gaussian's standard deviation of 0.37 meV, which is four spacings of the lower half of the modes. The modes have Bose–Einstein statistics, and the structure is frozen at every temperature. Anharmonicity, the long free paths of sound waves, any electrons' heat and a film's interfaces are left out.", "known_error": "It usually reads low, and it failed its check on changes. For about 35 chalcogenide glasses and films at room temperature, it gave a median of about 0.75 of the measured value, and 0.6 to 1.15 for eight in ten. Most bulk selenides read about 0.7, as did Ge₂Sb₂Te₅, the best-measured film, while one laboratory's films and two Te-rich glasses mostly read high. It followed the changes among bulk Ge–Ga–Se glasses, but among like tellurides it did worse than assuming none. Other temperatures are unchecked, and many such glasses soften or crystallise below 600 K.", "cautions": ["Some of these results are doubtful; see the notes after them."], "at_300_k_w_per_m_k": 0.165, "along_x_y_and_z_at_300_k_w_per_m_k": [0.152, 0.186, 0.157], "by_temperature_w_per_m_k": {"100 K": 0.147, "150 K": 0.157, "200 K": 0.161, "250 K": 0.164, "300 K": 0.165, "400 K": 0.166, "500 K": 0.167, "600 K": 0.167}, "notes_on_the_results": {"cautions": ["In this cell, some interpolated modes away from Γ are imaginary, and are left out."]}}, "dielectric_response": {"method": "Perturbation theory in r²SCAN+rVV10 by our DFT code, on one shifted k-point, with the ions' part from the harmonic modes at Γ. One soft mode can dominate that part in a cell.", "known_error": "These weren't checked against measurements, and defect levels in a quenched cell's gap can inflate them. In 99 chalcogenide cells the electronic constant was a median 6% above that of a method in VASP, and the static one 9%.", "electronic_dielectric_constant": 7.8, "static_dielectric_constant": 10.3, "mean_born_charges_e": {"As": 1.71, "Ge": 2.69, "Se": -1.15}}, "run_times": ["r²SCAN+rVV10 relaxation, perturbation theory with a field and Allen–Feldman sums in our DFT code (103 atoms): 1,098 s on 16 vCPUs (AMD EPYC)."]}